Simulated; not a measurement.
{"formula": "Cs2PaSeI5", "space_group": "I4mm", "property": "relaxed structure and formation energy", "method": {"name": "r²SCAN+rVV10", "program": "dft", "known_error": "On compounds of Pa to Cm in our tests, with or without rVV10, it missed over 50 measured formation enthalpies by 0.07 to 0.08 eV per atom and 147 volumes by 2.2% on average. Its competing phases and elements may have used any of our builds. Put on one zero, their energies agreed within 0.13 meV per atom in nine of ten, but about one magnetic run in fifty ended in another state."}, "notes": ["A learned potential took the relaxation's first steps, and DFT finished it. No distortion of lower symmetry was looked for, except any that an order of spins or orbitals brings, so the crystal may be unstable against one.", "The values with spin–orbit coupling rest on a further run, with no atom moved. All the others leave it out. With Pa to Cm we haven't tested the coupling's effect on the formation energy against measurement, and it can differ much between functionals and between programs.", "The hull is built from a list of measured and predicted phases of these elements, in the same method. Most of those were relaxed by a learned potential and then loosely by DFT, which in a few left the potential's cell as it was.", "In our tests the cohesive energies of Th to Cm missed by up to 1 eV per atom.", "A label such as I1 counts that element's sites, in the structure's order.", "Our list of phases has no other structure of this formula, so none was compared.", "Few compounds of Pa have been made, so a missing competing phase is likelier than usual.", "Protactinium has no stable isotope, so this crystal is radioactive.", "Where empty 5f levels set the gap, that in r²SCAN+rVV10 can be far narrower than a hybrid functional's, and we haven't tested it against measurement.", "With spin–orbit coupling a gap in r²SCAN+rVV10 is usually too narrow, so it needn't be nearer the real one than the gap without."], "structure": {"cell": {"a": 8.256, "c": 11.571}, "sites": [["Cs", "4b", 0, 0.5, 0], ["Pa", "2a", 0, 0, 0.234], ["Se", "2a", 0, 0, 0.0142], ["I", "2a", 0, 0, 0.4961], ["I", "8c", 0.2438, 0.2438, 0.7513]], "relaxed_in": "r²SCAN+rVV10", "before_relaxation": {"source": "a calculated one from the Alexandria database", "space_group": "I4mm", "cell": {"a": 8.497, "c": 12.115}, "sites": [["Cs", "4b", 0, 0.5, 0], ["Pa", "2a", 0, 0, 0.2365], ["Se", "2a", 0, 0, 0.0253], ["I", "2a", 0, 0, 0.4891], ["I", "8c", 0.2493, 0.2493, 0.7501]]}}, "values": {"formation_energy_eV_per_atom": -1.469, "energy_above_hull_meV_per_atom": 18, "cohesive_energy_eV_per_atom": 3.51, "band_gap_eV": 1.62, "gap_is_direct": true, "least_direct_gap_eV": 1.62, "density_g_per_cm3": 5.1, "volume_Å3_per_atom": 43.82, "magnetic_order": "none", "formation_energy_with_spin_orbit_eV_per_atom": -1.469, "band_gap_with_spin_orbit_eV": 1.35, "least_direct_gap_with_spin_orbit_eV": 1.38, "dimensions_of_bonding": 3, "is_polar": true, "nearest_neighbours_Å": {"Pa–Se": 2.54, "Pa–I": 3.0, "Cs–I": 4.1}, "neighbours": {"Cs": "10 I (4 at 4.10, 4 at 4.12 and 2 at 4.13 Å) and 2 Se at 4.13 Å [CsI₁₀Se₂ cuboctahedron]", "Pa": "1 Se at 2.54 Å and 5 I (4 at 3.00 and 1 at 3.03 Å) [PaSeI₅ octahedron, angles 86 to 94°]", "Se": "1 Pa at 2.54 Å and 4 Cs at 4.13 Å", "I1": "1 Pa at 3.03 Å and 4 Cs at 4.13 Å", "I2": "1 Pa at 3.00 Å and 4 Cs (2 at 4.10 and 2 at 4.12 Å)"}, "lowest_mixture_of_other_formulas": [{"formula": "Cs2PaI6", "space_group": "Fm-3m", "share_of_atoms": 0.75, "formation_energy_eV_per_atom": -1.514, "structure_is_from": "OQMD"}, {"formula": "CsI", "space_group": "Pm-3m", "share_of_atoms": 0.111, "formation_energy_eV_per_atom": -1.802, "structure_is_from": "the Materials Project"}, {"formula": "PaSe3", "space_group": "P2_1/m", "share_of_atoms": 0.111, "formation_energy_eV_per_atom": -1.356, "structure_is_by_analogy": true}, {"formula": "Se", "share_of_atoms": 0.028}], "energy_above_that_mixture_meV_per_atom": 18}, "notes_on_the_results": {"notes": ["The formation energy is relative to bcc Cs, tetragonal Pa, trigonal Se and solid I₂.", "No moments survive from a start with parallel spins.", "The band gap is direct, at Γ."]}, "run_times": {"relaxation_and_ground_state": ["The learned potential PET-MAD, first guess at the structure, which DFT may not use (9 atoms): 11 s on 4 vCPUs (Intel Xeon).", "r²SCAN+rVV10 single point, 2 runs (9 atoms): 7 s (16 k-points) and 26 s (3×3×3 k-mesh, spin-polarised) on 4 vCPUs (Intel Xeon).", "r²SCAN+rVV10 relaxation (9 atoms, 3×3×3 k-mesh, 7 steps): 40 s on 4 vCPUs (Intel Xeon).", "r²SCAN+rVV10 relaxation (9 atoms, 5×5×5 k-mesh, 2 steps): 9 s on 16 vCPUs (Intel Xeon).", "r²SCAN+rVV10 single point with band energies, 2 runs (9 atoms, 3×3×3 k-mesh): 10 s (bands at 3 k-points) and 37 s (bands at 37 k-points) on 4 vCPUs (Intel Xeon).", "r²SCAN+rVV10+SOC single point with band energies, 2 runs (9 atoms, 16 k-points): 10 s (with a search for the band edges over many further k-points) and 22 s (bands at 9 k-points) on 16 vCPUs.", "Together these used 20 vCPU-minutes."]}}